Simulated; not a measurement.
{"formula": "SrSb2F12", "space_group": "P-1", "property": "point defect", "of": {"defect": "interstitial F"}, "method": {"name": "r²SCAN+rVV10 supercell at one k-point, searched from several starting structures in PBEsol, relaxed in VASP, given its energies by single points in our DFT code, corrected for its size, and set against HSE06's band edges", "program": "VASP 6.6.1 for the supercells' structures, with our DFT code for their energies, our DFT code for the band edges and the permittivity, and pydefect 0.10.1 for the correction", "known_error": "This sort of defect wasn't checked systematically, but donors' levels deeper than 0.1 eV were 0.4 eV from measured ones on average, and anion vacancies' 0.6 eV, and localised holes were up to 0.8 eV too deep; formation energies were 0.5 eV off for Schottky and Frenkel pairs, nearly all in halides, and a like calculation of neutral oxygen vacancies was 0.8 eV off. All those tests but the oxygen vacancies' had VASP's energies for the supercells, and not our DFT code's. The cells weren't relaxed again in our DFT code, which would usually change the energies only slightly. A capture's relaxation and emission peak are more sensitive to that."}, "notes": ["Charges from +1 to −1 were calculated, in a supercell of 60 atoms whose images lie 9.6 Å apart. There, at one mean-value k-point, away from Γ, VASP relaxed nine defect structures with PBEsol, and then, with r²SCAN+rVV10, the best at each charge that the defect held. A relaxation stops, often at its first step in the second functional, once it is predicted to gain under 4 meV more in the first or 8 meV in the second, and that gain is counted. One that runs out of steps may have up to 50 meV left. The size correction (after Kumagai and Oba) uses a static permittivity of 5.1 to 7.5 by axis.", "The remaining notes are on the crystal's structure and ground state.", "The gap of a halide in r²SCAN+rVV10 is typically 25 to 35% too narrow, by our tests."], "caution": "Some of these results are doubtful; see the notes after them.", "structure": {"cell": {"a": 4.785, "b": 4.815, "c": 8.762, "alpha": 100.92, "beta": 91.37, "gamma": 97.77}, "sites": [["Sr", "1a", 0, 0, 0], ["Sb", "2i", 0.4113, 0.3062, 0.7246], ["F", "2i", 0.1704, 0.9541, 0.717], ["F", "2i", 0.1295, 0.4531, 0.8615], ["F", "2i", 0.2404, 0.4049, 0.555], ["F", "2i", 0.3559, 0.3358, 0.2115], ["F", "2i", 0.3041, 0.8594, 0.3832], ["F", "2i", 0.4425, 0.7946, 0.0872]], "relaxed_in": "r²SCAN+rVV10", "starting_structure": "a guess, made by putting other elements into another crystal's structure, and relaxing or resizing it with learned potentials"}, "values": {"host_band_gap_eV": 7.24, "stable_charges": [1, 0, -1], "transition_levels": [{"charges": "+1/0", "above_valence_band_eV": null, "below_conduction_band_eV": null}, {"charges": "0/-1", "above_valence_band_eV": 4.06, "below_conduction_band_eV": 3.18, "kind": "hole localised at the defect"}], "formation_energy_with_fermi_level_at_valence_band_top_eV": {"+1": 0.63, "0": 1.63, "-1": 5.69}, "formation_energy_with_fermi_level_in_mid_gap_eV": 1.63, "growth_for_these_energies": {"favours_the_defect": "most", "chemical_potentials_from_elements_at_0_K_eV": {"F": -1.09}, "in_equilibrium_with": ["F₂ gas at 1000 K and 1 bar"]}, "opposite_growth": {"chemical_potentials_from_elements_at_0_K_eV": {"F": -2.62}, "in_equilibrium_with": ["solid SbF₃ from the Materials Project", "solid SrSbF₅ from the Materials Project"], "adds_to_formation_energy_eV": 1.53}, "unpaired_electrons": {"+1": 0, "0": 1, "-1": 0}, "capture_of_a_carrier": {"charge_before": 0, "captures": "electron", "zero_phonon_line_eV": 3.19, "relaxation_energy_eV": 2.29, "mean_phonon_energy_meV": 57, "huang_rhys_factor": 39.9, "classical_barrier_to_nonradiative_capture_eV": 0.09, "emission_peak_if_radiative_eV": null, "emission_width_at_300_K_eV": null}}, "ground_state": {"method": "r²SCAN+rVV10", "program": "our DFT code", "energy_above_hull_meV_per_atom": 0, "magnetic_order": "none"}, "notes_on_the_results": {"notes": ["Aligned by the mean electrostatic potential, HSE06's valence-band top lies 1.13 eV below r²SCAN+rVV10's, and its conduction-band bottom 0.50 eV above r²SCAN+rVV10's, whose gap is 5.61 eV with the supercell's settings. These values leave out spin–orbit coupling, which hardly changes the ground state's gap. Unless it is said below, a deep level stays put while those edges move, so its depth changes by that edge's shift.", "The formation energies and levels are from single points in our DFT code with r²SCAN+rVV10, at the same k-point, on the structures that VASP relaxed: the perfect cell's and the defect's at charges of +1, 0 and −1, and also as the trapped hole distorts it. The elements' energies are our DFT code's too, as the chemical potentials are. The structures, the spins, the orbitals that decide which states count and the relaxation that follows a capture are VASP's. So are r²SCAN's own gap and band edges above, and the energy by which the perfect crystal traps a carrier, which therefore compares only roughly with the energies here.", "The level (+1/0) isn't settled, since if the localised hole comes out too deep, it comes out too near the valence band. The crossing (+1/−1) doesn't depend on that, and lies 2.53 eV above the valence-band top. At the level (0/−1) the hole is localised on a pair of F that were 2.39 Å apart. Its energy is taken from the orbital that it empties, in the distorted cell with that orbital filled, since r²SCAN would spread it out, and moves with the valence-band top from r²SCAN to HSE06.", "At a charge of −1, it has 1 Sb at 2.03 Å, 4 F at 2.23 to 2.47 Å and 1 Sr at 2.31 Å, and one F atom has moved 1.0 Å away from it. At a charge of +1, it has 2 F at 1.65 to 1.71 Å. At a charge of 0 the defect has the localised hole. It is shared by two F, which close from 2.39 to 1.95 Å and hold 60% and 36% of its orbital.", "From its element at 0 K, whatever else that would form, it costs 1.09 eV less.", "At a charge of 0 the defect can capture an electron from the conduction-band bottom, which frees 3.19 eV. The atoms then move, by 4.5 amu^½ Å in mass-weighted distance, and give 2.29 eV to phonons, so the emission peaks at 0.90 eV. Of that relaxation, 0.57 eV is the correction for the cell's size, mostly for the ions' polarisation beyond it. The motion and its forces are only those within the cell. By the forces that set off that motion, the phonons' mean energy is 57 meV, and so the Huang–Rhys factor is 40. That makes the band 0.85 eV wide at half its height in the cold, and 0.95 eV at 300 K. The two states' parabolas cross 0.09 eV up, which is the classical barrier to capture without light. Any error in HSE06's gap passes into these energies. Stiff modes rule the phonons' mean energy, so the Huang–Rhys factor is a lower bound. By these energies so much of what the capture frees goes to phonons that it would hardly give light, so its peak and width are only for information. The electron is taken from its band's edge, though by this method it first traps itself in this crystal, by 1.32 eV, which would lower the zero-phonon line by as much. In our tests in GaN, this method's emission peaks were 0.15 to 0.9 eV too low.", "By this method a hole also traps itself in the perfect crystal, by 1.61 eV, so no more than the rest of its depth binds it to the defect.", "These numbers aren't settled, and are only for information. Counted from the valence-band top, the runs put the level (+1/0) at 1.00 eV.", "F₂ is taken as no richer than at 1000 K and 1 bar, and all else is at 0 K. With the Fermi level less than 1.55 eV below the conduction-band bottom its energy is below zero, so it would form until it had pushed the Fermi level back.", "The charge 0 may not be stable, since its hole moves with a band edge that may lie far beyond HSE06's. Only its likeliest places were calculated, so a lower one may have been missed. Only the nearest neighbours are listed, so longer bonds may be left out. HSE06 often makes so wide a gap too narrow, by a few tenths of an eV or, in the widest, by over 2 eV, so levels may lie further from one edge or both than is given, and one just inside the true gap may be missed. The edges' error also passes into the formation energies of charged states, and of those with a shallow or localised carrier.", "The remaining notes are on the crystal's structure and ground state.", "The crystal's relaxation moved far from the starting structure."]}, "run_times": {"this_property": ["Our DFT code, r²SCAN single point (15 atoms, 48 k-points): 12 s on 4 vCPUs (AMD EPYC).", "Our DFT code, r²SCAN single point (15 atoms, 216 k-points): 10 s on 16 vCPUs (AMD EPYC).", "Our DFT code, r²SCAN single point with band energies (15 atoms, 48 k-points, bands at 175 k-points): 14 s on 16 vCPUs (AMD EPYC).", "Our DFT code, r²SCAN single point with band energies (15 atoms, 48 k-points, bands at 15 k-points): 13 s on 4 vCPUs (AMD EPYC).", "Our DFT code, HSE06 single point with band energies (15 atoms, 32 k-points, bands at 3 k-points): 63 s on 16 vCPUs (AMD EPYC).", "Our DFT code, r²SCAN single point with band energies (15 atoms, 96 k-points, bands at 4 k-points): 14 s on 4 vCPUs (AMD EPYC).", "Our DFT code, r²SCAN DFPT Γ-point phonons, permittivity and Born charges with their ground state (15 atoms, 48 k-points, further k-points of its own for the field's response): 33 s on 16 vCPUs (Intel Xeon).", "pydefect, finite-size charge corrections, 17 runs: 2 to 3 s each on 4 vCPUs (AMD EPYC), summing to 38 s.", "Our DFT code, r²SCAN+rVV10 single point, 5 runs (1 k-point): from 12 s (60 atoms) to 89 s (61 atoms, spin-polarised) on 4 vCPUs, summing to 4.3 min.", "Our DFT code, r²SCAN+rVV10 single point with band energies, 2 runs (15 atoms, 96 k-points): 15 s (bands at 4 k-points) and 47 s (bands at 14 k-points) on 4 vCPUs.", "Its runs, timed or not, include those on the perfect crystal, and any on an element, but not those behind its hull of competing phases."]}}